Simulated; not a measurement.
{"formula": "Au2PoS", "space_group": "Cm", "property": "electric field gradients and quadrupole couplings", "method": {"name": "r²SCAN+rVV10", "program": "dft", "known_error": "These runs use's own PAW data, which differ from the ground state's."}, "notes": ["The gradients are for atoms at rest. Vzz is the tensor's principal value of largest size. A coupling is the size of eQVzz/h, for the isotope's tabulated quadrupole moment Q (Stone, IAEA, INDC(NDS)-0833, 2021). A site's number counts its element's sites in the structure's order.", "Spin–orbit coupling is left out, which can move the gradients at and beside Au and Po. In our tests it moved some heavy elements' by next to nothing, and Bi's in Bi₂Se₃ by over half.", "We haven't compared a gradient at Po with measurement, so the known error doesn't cover it.", "The remaining notes are on the crystal's structure and ground state.", "Nearly all the compounds of Po from which the hull is built are copies of like elements' compounds, so a missing competing phase is likelier than usual."], "caution": "Some of these results are doubtful; see the notes after them.", "structure": {"cell": {"a": 8.212, "b": 3.832, "c": 6.528, "beta": 107.92}, "sites": [["Au", "2a", 0, 0, 0], ["Au", "2a", 0.5049, 0, 0.5474], ["Po", "2a", 0.6887, 0, 0.2702], ["S", "2a", 0.3486, 0, 0.7926]], "relaxed_in": "r²SCAN+rVV10", "starting_structure": "a guess, made by putting other elements into another crystal's structure, with its cell estimated from like compounds, by learned potentials and a fit to DFT's volumes"}, "values": {"sites": {"Au1": {"Vzz_1e21_V_per_m2": 26.9, "asymmetry": 0.37, "Vzz_axis": "at 89° to its shortest bond (to S)", "isotope": "197Au", "quadrupole_coupling_size_MHz": 356, "highest_NQR_line_MHz": 182}, "Au2": {"Vzz_1e21_V_per_m2": -44.7, "asymmetry": 0.01, "Vzz_axis": "towards a neighbouring S", "isotope": "197Au", "quadrupole_coupling_size_MHz": 591, "highest_NQR_line_MHz": 295}, "Po": {"Vzz_1e21_V_per_m2": -61.9, "asymmetry": 0.29}, "S": {"Vzz_1e21_V_per_m2": -3.27, "asymmetry": 0.1, "isotope": "33S", "quadrupole_coupling_size_MHz": 5.48, "highest_NQR_line_MHz": 2.75}}}, "ground_state": {"method": "r²SCAN+rVV10", "program": "dft", "energy_above_hull_meV_per_atom": 46, "magnetic_order": "none"}, "notes_on_the_results": {"notes": ["By Löwdin's projections in the DFT code, Au1's d orbitals hold 9.56 electrons, and dxy + dx²−y² − (dxz + dyz)/2 − dz² is −0.28, with z along the axis of Vzz; Au2's d orbitals hold 9.69 electrons, and dxy + dx²−y² − (dxz + dyz)/2 − dz² is +0.19, with z along the axis of Vzz. These counts move charge from anions to cations, so they compare only between sites with like neighbours, and to about 0.03 electron. A positive imbalance makes Vzz more positive, but uneven p orbitals, which aren't counted, often outweigh it.", "The gradient at Au1 and Au2 is less sure than the known error says. Those of linear gold(I) were 11 to 38% too small, and those of square-planar gold(III) up to 1.9 mm/s off, most of all where the measured one is near zero.", "At Po and S, a coarser mesh of k-points may change the gradient by up to a quarter, or by 0.04 × 10²¹ V/m² where it is small."]}, "run_times": {"this_property": ["r²SCAN+rVV10 single point with electric field gradients (4 atoms, 11,264 k-points): 2.5 min on 16 vCPUs (Intel Xeon).", "r²SCAN+rVV10 single point with electric field gradients on a coarser k-mesh as a check (4 atoms, 4,224 k-points): 1.7 min on 4 vCPUs (Intel Xeon).", "r²SCAN+rVV10 single point (4 atoms, 2,304 k-points): 42 s on 16 vCPUs (Intel Xeon).", "Together these used 58 vCPU-minutes."]}}